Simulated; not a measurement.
{"formula": "SrMg2Ga", "space_group": "P4/nmm", "property": "optical response and colour of a metal", "method": {"name": "r²SCAN", "program": "dft", "known_error": "In our tests on 21 metals, its reflectance near 633 nm missed the measured one by 4 percentage points in the median, but by 19 to 28 in copper, TiN and AuAl₂, and in an earlier test by 38 in VN."}, "notes": ["The spectrum is that of independent particles, without local fields or spin–orbit coupling. The free electrons' damping isn't calculated, but taken as 0.1 eV. The transitions between bands are smeared by 0.1 eV, and their lifetimes, which would smooth peaks and dips, are left out.", "A reflectance is a flat surface's at normal incidence, and the colour is that of its mirror reflection in daylight. They and ε are means over polarisations. The film is free-standing and has that mean ε, and the sunlight is AM1.5G. The sphere is far smaller than the wavelength, and a value for a range is a mean over photon energy. The dip is the lowest clear local minimum from 390 to 750 nm, and its place is only rough.", "The lowest plasmon is taken as the first energy at which ε₁ rises through zero with an ε₂ under 2, or under 5 if that zero is sharp. The strongest peak of energy loss can lie far higher. Over 8 eV ε₁ often grazes zero, so the plasmon can be many eV wide, and another zero could have counted. Its energy hasn't been tested against measurement."], "structure": {"origin_choice": 2, "cell": {"a": 4.441, "c": 11.054}, "sites": [["Sr", "2c", 0.25, 0.25, 0.2536], ["Mg", "2a", 0.75, 0.25, 0], ["Mg", "2c", 0.25, 0.25, 0.5752], ["Ga", "2c", 0.25, 0.25, 0.8403]], "relaxed_in": "r²SCAN", "starting_structure": "a calculated one from the Alexandria database"}, "values": {"unscreened_plasma_energy_of_free_electrons_eV": 3.91, "least_unscreened_plasma_energy_over_polarisations_eV": 2.0, "polarisation_of_plasmon_and_onset": "across c", "lowest_plasmon_eV": 10.83, "interband_onset_eV": null, "reflectance_percent": {"450 nm": 70, "550 nm": 69, "633 nm": 67, "650 nm": 67}, "permittivity_at_633_nm": {"ε1": -12, "ε2": 20}, "dip_in_reflectance": {"wavelength_nm": 590, "reflectance_percent": 65}, "interband_ε2": {"0.5 eV": 23, "0.75 eV": 26, "1 eV": 43, "1.25 eV": 41, "1.5 eV": 37, "2 eV": 19, "3 eV": 5.4, "5 eV": 2.7}, "plasmonic_quality_−ε1/ε2_at_633_nm": 0.61, "colour_CIELAB": {"L*": 86, "a*": -3, "b*": -1, "C*": 3}, "sunlight_absorbed_by_an_opaque_piece_percent": 32, "daylight_through_a_10_nm_film_percent": 24, "width_of_hyperbolic_range_eV": 0.0, "absorption_of_a_small_sphere_in_water_um2_per_um3": {"400 to 700 nm": 21, "700 to 1350 nm": 3.9}, "mean_interband_ε2_from_800_to_2500_nm": 36}, "ground_state": {"method": "r²SCAN", "program": "dft", "energy_above_hull_meV_per_atom": 52, "magnetic_order": "none"}, "notes_on_the_results": {"notes": ["The free electrons' plasma energy is 3.91 eV (4.6 across c and 2.0 along c). The plasmon is given for light polarised across c, where the crystal conducts best. With the transitions between bands, the lowest plasmon lies at 10.83 eV, where that polarisation's ε₁ rises through zero and ε₂, with the free electrons' part, is 0.22.", "Up to 8 eV, the mean ε₂ of the transitions between bands has a local peak of 44 at 1.1 eV. For light polarised across c, the ε₂ of the transitions between bands is already over 1 at 0.3 eV, the lowest energy that is looked at, so no onset is given. A clear window, in which it stays under 1 just above the plasmon, is looked for only where the plasmon lies under 5 eV.", "At 633 nm, depending on the polarisation, it reflects 64% across c and 72% along c, a contrast of 9 points by the unrounded values.", "The absorption of a small sphere of it in water has no strong, clear peak between 0.5 and 5 eV, but rises to 192 μm² per μm³ by 5 eV. The sphere's plasmon needs ε₁ near −3.5 and a small ε₂.", "From 0.3 eV, the lowest energy that is looked at, to 1.43 eV, ε₁ is negative for one polarisation and positive for another. But to count as hyperbolic it has to be larger in size than ε₂ in both, and no such range is 0.05 eV wide. Within that stretch it comes nearest at 0.52 eV, where ε is −49 + 34i across c and 31 + 34i along c.", "The remaining notes are on the crystal's structure and ground state.", "Another structure of this formula, one from Alexandria in space group Cmcm, lies 45 meV per atom below the crystal."]}, "run_times": {"this_property": ["r²SCAN single point with independent-particle optics (8 atoms, 294 k-points, 147-point k-mesh for the optics, 116 bands, k·p interpolation between the k-points): 85 s on 4 vCPUs (Intel Xeon)."]}}